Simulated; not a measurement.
{"formula": "Ca4PtAgAu2", "space_group": "R-3m", "property": "relaxed structure and formation energy", "method": {"name": "r²SCAN", "program": "our DFT code", "known_error": "On alloys and other crystals with few anions or none in our tests, it missed measured formation enthalpies by 0.05 eV per atom and volumes by 1.5% on average. Its competing phases and elements may have used any of our builds. Put on one zero, their energies agreed within 0.13 meV per atom in nine of ten, but about one magnetic run in fifty ended in another state."}, "notes": ["A learned potential took the relaxation's first steps, and DFT finished it. No distortion of lower symmetry was looked for, except any that an order of spins or orbitals brings, so the crystal may be unstable against one.", "The values with spin–orbit coupling rest on a further run, with no atom moved. All the others leave it out. In our tests on six compounds, our DFT code and VASP differed by 0.01 eV per atom on average in the coupling's effect on the formation energy.", "The hull is built from a list of measured and predicted phases of these elements, in the same method. Most of those were relaxed by a learned potential and then loosely by DFT, which in a few left the potential's cell as it was.", "In our tests the cohesive energies of 22 transition metals missed by 0.4 eV per atom on average, and a compound carries its elements' errors in proportion.", "The states at the Fermi level are averaged over about 0.1 eV.", "A label such as Ca1 counts that element's sites, in the structure's order.", "The formation energy is relative to fcc Ca, fcc Pt, fcc Ag and fcc Au.", "Our list of phases has no other structure of this formula, so none was compared."], "values": {"formation_energy_eV_per_atom": -0.725, "energy_above_hull_meV_per_atom": 39, "cohesive_energy_eV_per_atom": 3.69, "band_gap_eV": 0.0, "states_at_fermi_level_per_eV_per_atom": 0.69, "unenhanced_sommerfeld_coefficient_mJ_per_K2_per_mol_of_atoms": 1.62, "density_g_per_cm3": 7.71, "volume_Å3_per_atom": 23.08, "magnetic_order": "none", "formation_energy_with_spin_orbit_eV_per_atom": -0.711, "band_gap_with_spin_orbit_eV": 0.0, "states_at_fermi_level_with_spin_orbit_per_eV_per_atom": 0.65, "dimensions_of_bonding": 3, "is_polar": false, "nearest_neighbours_Å": {"Ca–Pt": 2.97, "Ca–Au": 3.04, "Ca–Ag": 3.15}, "neighbours": {"Ca1": "1 Pt at 2.97 Å, 4 Au (3 at 3.04 and 1 at 3.11 Å), 3 Ag at 3.15 Å and 3 Ca at 3.58 Å", "Ca2": "3 Pt at 3.07 Å, 4 Au (1 at 3.10 and 3 at 3.20 Å), 1 Ag at 3.22 Å and 6 Ca (3 at 3.46 and 3 at 3.58 Å)", "Pt": "8 Ca (2 at 2.97 and 6 at 3.07 Å) [cube]", "Ag": "8 Ca (6 at 3.15 and 2 at 3.22 Å) and 6 Au at 3.52 Å", "Au": "8 Ca at 3.04 to 3.20 Å and 3 Ag at 3.52 Å"}, "shortest_distances_of_other_pairs_Å": {"Pt–Au": 3.66}, "lowest_mixture_of_other_formulas": [{"formula": "Ca2PtAg", "space_group": "P2_1/m", "share_of_atoms": 0.5, "formation_energy_eV_per_atom": -0.675, "structure_is_from": "Alexandria"}, {"formula": "CaAu", "space_group": "P2_1/m", "share_of_atoms": 0.5, "formation_energy_eV_per_atom": -0.853, "structure_is_by_analogy": true}], "energy_above_that_mixture_meV_per_atom": 39}, "structure": {"cell": {"a": 5.079, "c": 24.794}, "sites": [["Ca", "6c", 0, 0, 0.12], ["Ca", "6c", 0, 0, 0.3702], ["Pt", "3a", 0, 0, 0], ["Ag", "3b", 0, 0, 0.5], ["Au", "6c", 0, 0, 0.2452]], "relaxed_in": "r²SCAN", "before_relaxation": {"source": "a calculated one from the Alexandria database", "space_group": "R-3m", "cell": {"a": 5.129, "c": 25.026}, "sites": [["Ca", "6c", 0, 0, 0.1197], ["Ca", "6c", 0, 0, 0.37], ["Pt", "3a", 0, 0, 0], ["Ag", "3b", 0, 0, 0.5], ["Au", "6c", 0, 0, 0.2448]]}}, "notes_on_the_results": {"notes": ["No lower state came from starting with parallel or opposed spins."]}, "run_times": {"relaxation_and_ground_state": ["The learned potential PET-MAD, first guess at the structure, which DFT may not use (8 atoms): 9 s on 4 vCPUs (Intel Xeon).", "Our DFT code, r²SCAN single point, 11 runs: from 9 s (8 atoms, 196 k-points, light settings) to 33 s (16 atoms, 98 k-points, spin-polarised, light settings) on 4 vCPUs (AMD EPYC), summing to 3.0 min.", "Our DFT code, r²SCAN relaxation (8 atoms, 242 k-points, 4 steps): 8 s on 16 vCPUs (AMD EPYC).", "Our DFT code, r²SCAN single point with band energies (8 atoms, 256 k-points, bands at 150 k-points): 11 s on 16 vCPUs (AMD EPYC).", "Our DFT code, r²SCAN single point with density of states (8 atoms, 108 k-points, 864-point k-mesh for the density of states): 16 s on 4 vCPUs (AMD EPYC).", "Our DFT code, r²SCAN+SOC single point with density of states (8 atoms, 108 k-points, 864-point k-mesh for the density of states): 25 s on 16 vCPUs (AMD EPYC).", "Together these used 25 vCPU-minutes."]}}